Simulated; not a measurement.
{"formula": "CdS", "space_group": "P6_3mc", "property": "doping limits", "method": {"name": "r²SCAN+rVV10 supercells of the charged native defects, at one k-point, corrected for their size, and set against HSE06's band edges", "program": "VASP 6.6.1, with our DFT code for the band edges and the permittivity, and pydefect 0.10.1 for the correction", "known_error": "Where two crystals' limits differed by 0.75 eV or more, the one with the lower value had reached the higher measured carrier density in 26 of 26 p-type pairs, mostly against three oxides, and 36 of 47 n-type ones, and in wide gaps the limits can be too hopeful by 0.7 eV or more."}, "notes": ["The limits are from vacancies of Cd and S; interstitial Cd and S; the antisites S on Cd and Cd on S. Net charges are in brackets, with any spin. With its electrons paired, each is taken at its usual charges, or, if it has none, at growing charges of both signs, up to one that is too great for it, and beyond 4 only as far as its ions' full charges lead. Unpaired electrons are tried where one of those states has a level for them. A listed state needn't be the defect's stable one anywhere in the gap, and at a high charge may include carriers that the host traps beside it. The supercell has 84 atoms, and its images lie 11.0 Å apart. There, at one mean-value k-point, away from Γ, VASP relaxed 56 defect structures with PBEsol, and then, with r²SCAN+rVV10, each defect's best at each charge that it held. A relaxation stops, often at its first step in the second functional, once it is predicted to gain under 4 meV more in the first or 8 meV in the second, and that gain is counted. One that runs out of steps may have up to 50 meV left. The size correction (after Kumagai and Oba) uses a static permittivity of 8.8 to 8.9 by axis.", "A limit is the Fermi level at which the first of these native defects costs nothing, and says nothing of whether a dopant dissolves or is shallow.", "The remaining notes are on the crystal's structure and ground state.", "A crystal with this formula and space group has been made, but this one began from another, predicted structure, and needn't have the same arrangement of atoms.", "The gap in r²SCAN+rVV10 is typically 20 to 30% too narrow, by our tests."], "values": {"host_band_gap_eV": 2.17, "p_type_limit_above_valence_band_eV": -0.08, "n_type_limit_below_conduction_band_eV": -0.85, "growth_for_these_limits": "the best for each doping"}, "structure": {"cell": {"a": 4.139, "c": 20.245}, "sites": [["Cd", "2a", 0, 0, 0], ["Cd", "2b", "1/3", "2/3", 0.1665], ["Cd", "2b", "1/3", "2/3", 0.8332], ["S", "2a", 0, 0, 0.1252], ["S", "2b", "1/3", "2/3", 0.2917], ["S", "2b", "1/3", "2/3", 0.9584]], "relaxed_in": "r²SCAN+rVV10", "starting_structure": "a calculated one from the Alexandria database"}, "ground_state": {"method": "r²SCAN+rVV10", "program": "our DFT code", "energy_above_hull_meV_per_atom": 0, "magnetic_order": "none"}, "notes_on_the_results": {"notes": ["Aligned by the mean electrostatic potential, HSE06's valence-band top lies 0.37 eV below r²SCAN+rVV10's, and its conduction-band bottom 0.26 eV above r²SCAN+rVV10's, whose gap is 1.53 eV with the supercell's settings. The chemical potentials are bounded by the crystal's competing phases, calculated in our DFT code with r²SCAN+rVV10 at 0 K. Any lower form of its own formula is ignored.", "p-type limit: −0.08 eV, counted from the valence-band top into the gap, and so inside the band. Only with the Fermi level there would interstitial Cd (2+) cost nothing. By HSE06's edges that is too near the edge to tell whether p-type doping is hindered. This is in the growth that favours p-type doping most, with chemical potentials, counted from the elements at 0 K, of −1.57 eV for Cd and 0.00 eV for S, in equilibrium with elemental S.", "In that growth, with the Fermi level at the valence-band top, the formation energies, in the order in which the donors would pin it, are 0.16 eV for interstitial Cd (2+), 0.64 eV for the S vacancy (2+), 2.18 eV for Cd on S (4+), 1.15 eV for S on Cd (2+), 2.23 eV for Cd on S (3+, spin 1/2), 2.35 eV for Cd on S (2+), 1.35 eV for S on Cd (+, spin 1/2), 2.26 eV for the S vacancy (+, spin 1/2), 2.48 eV for interstitial Cd (+, spin 1/2) and 3.98 eV for Cd on S (+, spin 1/2). Interstitial Cd (2+) has 4 S at 2.54 Å.", "n-type limit: −0.85 eV, counted from the conduction-band bottom into the gap, and so inside the band. Only with the Fermi level there would the Cd vacancy (2−) cost nothing. This is in the growth that favours n-type doping most, with chemical potentials, counted from the elements at 0 K, of 0.00 eV for Cd and −1.57 eV for S, in equilibrium with elemental Cd.", "In that growth, with the Fermi level at the conduction-band bottom, the formation energies, in the order in which the acceptors would pin it, are 1.70 eV for the Cd vacancy (2−), 1.96 eV for the S vacancy (2−), 1.51 eV for the S vacancy (−, spin 1/2), 3.20 eV for interstitial S (2−), 4.08 eV for Cd on S (2−), 2.86 eV for the Cd vacancy (−, spin 1/2), 2.87 eV for Cd on S (−, spin 1/2) and 3.63 eV for interstitial S (−, spin 1/2). Where a defect costs more at a greater charge, by these energies it never takes that charge with the Fermi level in the gap. Around the Cd vacancy (2−), its 4 nearest S (at first 2.53 Å away) move about 0.25 Å inwards.", "S on Cd (4+) and S on Cd (3+) are left out, since each doesn't hold that charge here, and takes electrons from the valence band or from distant atoms. Cd on S (4−) and Cd on S (3−) are left out, since each doesn't hold that charge here, and gives electrons to the conduction band or to distant atoms. Whether a defect holds a charge was tested only in PBEsol or r²SCAN, so a state that is left out might be held with the Fermi level between r²SCAN's band edge and HSE06's. Both limits lie beyond r²SCAN's own band edges, so such a state could pin the Fermi level sooner. A hole or an electron in a wide orbital that is made of a band's own states is taken to move with that band's edge from r²SCAN to HSE06. The formation energies above include that change, which is 0.26 eV for interstitial Cd (+, spin 1/2) and 0.53 eV for Cd on S (2−). Far inside a band, a charge state that wasn't calculated can form first. So may one that the defect doesn't hold at the band's edge. Such a limit can therefore be too hopeful, by up to about 1 eV."]}, "run_times": {"this_property": ["Our DFT code, r²SCAN single point, 2 runs (12 atoms): 14 s (72 k-points) and 17 s (162 k-points) on 4 vCPUs (Intel Xeon).", "Our DFT code, r²SCAN single point with band energies, 2 runs (12 atoms, 72 k-points): 14 s (bands at 3 k-points) and 25 s (bands at 32 k-points) on 4 vCPUs (Intel Xeon).", "Our DFT code, HSE06 single point (12 atoms, 72 k-points): 48 s on 16 vCPUs (AMD EPYC).", "Our DFT code, r²SCAN single point with band energies (12 atoms, 98 k-points, bands at 4 k-points): 17 s on 4 vCPUs (AMD EPYC).", "Our DFT code, r²SCAN DFPT Γ-point phonons, permittivity and Born charges with their ground state (12 atoms, 98 k-points, 200-point k-mesh for the density and further k-points of its own for the field's response): 59 s on 16 vCPUs (AMD EPYC).", "pydefect, finite-size charge corrections, 74 runs: 2 to 3 s each on 4 vCPUs (AMD EPYC), summing to 3.2 min.", "Its runs, timed or not, include those on the perfect crystal, and any on an element, but not those behind its hull of competing phases."]}}